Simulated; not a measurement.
{"material": "amorphous Ta₅₂Al₂₅La₂₃ oxide", "family": "optical oxide films and glasses", "design": {"base": "Ta", "second": "La", "second_percent": 23, "third": "Al", "third_percent": 25, "fourth": null, "fourth_percent": 0}, "nominal_atomic_percent": {"Al": 8.28, "La": 7.62, "O": 66.89, "Ta": 17.22}, "method": "One cell of this glass, which learned potentials quenched from the melt and DFT then relaxed. One cell's values scatter about the glass's. Springs kept the hot anions from pairing. So fast a quench leaves more disorder than a real glass has, and the composition may really crystallise or unmix. VASP then calculated the cells in r²SCAN+rVV10 at one k-point, without spin. A cell counts as relaxed if no force is over 0.15 eV/Å. A learned potential proposes how the ions follow a strain or a field, and directions in which it slides are pinned. That can leave one cell's modulus a fifth too high. The moduli are Voigt's averages, an upper bound. Neighbours are counted within 1.32 times the cation's usual distance to its three nearest anions, and their means are over the cations. The mean bond length averages each kind of bond's median. The formation energy is from the elements' crystals and molecules, whose runs had their own cutoff and k-meshes, with no correction. The electrons' responses are plain r²SCAN's. The spectrum is of independent electrons on a finer mesh, with the empty bands raised by HSE06's shift. Tauc's line is fitted where α is 30,000 to 200,000 per cm, and no gap is given where it ends well below the cells' lowest transitions. The index is at 633 nm, from ε∞ in a finite field, with that spectrum's dispersion.", "check_against_measurements": {"summary": "Against measurements on dense films and bulk glasses of oxides and oxynitrides, this method's mean error, and its root-mean-square error in a change, were: density 1% low and 5% (45 cases); Young's modulus 18% low and 21% (29 cases); index 1% high and 3% (34 cases); dielectric constant κ 3% low and 37% (76 cases); Tauc gap 13% low and 23% (31 cases, and 1 with no value). Over amorphous materials of all sorts, they were 1% high and 2% for 50 bond lengths, and 1% high and 13% for 53 coordination numbers. No formation energy or thermal conductivity was compared.", "properties": {"density": {"bar": "met", "least_change_taken_as_resolved": "12%"}, "Young's modulus": {"bar": "missed, with an error in a change of 21% (23% among films), against a bar of 11% and 64% for predicting no change", "least_change_taken_as_resolved": "26%"}, "refractive index": {"bar": "missed, with an error in a change of 4.1% among films, against a bar of 3.5% and 19% for predicting no change", "least_change_taken_as_resolved": "7%"}, "dielectric constant κ": {"bar": "missed, with an error in a change of 37% (45% among films), against a bar of 15% and 90% for predicting no change", "least_change_taken_as_resolved": "57%"}, "Tauc gap": {"bar": "missed, with an error in a change of 23%, against a bar of 9% and 39% for predicting no change", "least_change_taken_as_resolved": "26%"}, "mean bond length": {"bar": "missed, with an error in a change of 2.7% among films, against a bar of 2% and 22% for predicting no change", "least_change_taken_as_resolved": "4%"}, "mean coordination number": {"bar": "missed, with an error in a change of 13% (15% among films), against a bar of 10% and 69% for predicting no change", "least_change_taken_as_resolved": "17%"}}}, "atoms_in_the_cell": {"Al": 8, "La": 8, "O": 69, "Ta": 18}, "density_g_per_cm3": 6.629, "youngs_modulus_gpa": 83.692, "mean_coordination": 5.765, "mean_bond_length_angstrom": 2.11, "formation_energy_ev_per_atom": -3.251, "bulk_modulus_gpa": 80.017, "shear_modulus_gpa": 31.566, "failures": [], "structure_from_the_learned_potential": {"cubic_cell_side_angstrom": 11.279, "positions_angstrom": {"Al": [[6.25, 1.55, 4.884], [7.386, 10.404, 7.017], [0.862, 7.883, 5.467], [1.399, 1.73, 7.658], [4.716, 3.81, 9.947], [2.169, 5.454, 8.212], [10.189, 8.468, 9.068], [2.03, 3.337, 10.32]], "La": [[6.376, 5.014, 4.802], [10.404, 0.78, 10.145], [1.082, 1.273, 3.561], [3.031, 0.472, 0.124], [4.496, 3.551, 2.116], [2.737, 9.349, 8.081], [8.999, 11.055, 4.109], [8.675, 2.733, 7.528]], "O": [[0.526, 10.928, 0.222], [4.936, 6.246, 6.462], [6.281, 0.514, 6.691], [0.715, 3.935, 3.749], [2.106, 4.791, 6.518], [4.581, 9.723, 1.971], [5.218, 8.267, 9.652], [10.014, 1.786, 3.167], [0.797, 4.385, 11.156], [1.58, 0.002, 7.291], [9.393, 5.508, 0.139], [5.974, 0.193, 3.801], [5.57, 2.605, 8.876], [7.382, 9.41, 5.558], [5.973, 3.528, 0.008], [6.759, 10.078, 0.242], [5.942, 7.414, 4.291], [8.212, 3.377, 1.303], [8.029, 1.824, 5.015], [11.102, 11.141, 5.012], [0.491, 5.351, 8.714], [2.237, 10.864, 2.345], [1.446, 1.878, 9.529], [2.521, 9.702, 10.417], [0.4, 9.025, 6.692], [3.185, 2.166, 7.345], [5.322, 5.359, 9.329], [7.042, 7.213, 8.159], [7.474, 4.535, 6.784], [3.538, 7.39, 3.52], [10.129, 3.053, 9.779], [7.975, 1.477, 10.199], [8.204, 6.684, 5.462], [2.76, 5.102, 1.856], [0.046, 6.343, 5.158], [0.323, 7.995, 10.028], [8.858, 8.483, 10.17], [3.089, 6.908, 8.527], [10.22, 3.993, 6.401], [0.961, 8.448, 3.766], [3.272, 2.086, 4.007], [3.553, 2.887, 11.117], [9.654, 8.648, 4.204], [3.001, 4.25, 9.178], [11.246, 5.997, 2.192], [5.146, 2.546, 5.925], [7.457, 9.479, 2.829], [6.34, 5.248, 2.215], [8.724, 4.427, 3.846], [10.842, 1.414, 7.698], [5.398, 1.054, 0.993], [7.178, 9.973, 8.662], [10.671, 8.782, 1.426], [9.791, 7.396, 7.748], [8.971, 5.019, 8.721], [1.516, 2.572, 1.596], [4.683, 8.718, 6.988], [7.009, 7.113, 0.173], [2.057, 8.201, 1.374], [8.623, 6.987, 2.601], [4.153, 0.078, 8.868], [3.518, 9.591, 4.699], [1.314, 2.557, 5.862], [9.007, 11.049, 6.673], [7.771, 0.878, 1.899], [4.013, 4.53, 4.461], [2.446, 7.484, 6.052], [10.54, 10.173, 8.748], [6.368, 2.829, 3.508]], "Ta": [[10.971, 10.815, 6.889], [4.164, 7.773, 5.339], [8.413, 2.809, 3.191], [7.019, 8.839, 10.171], [3.309, 3.168, 5.491], [7.796, 5.899, 1.25], [1.115, 4.443, 1.852], [0.428, 4.528, 5.532], [10.417, 4.832, 9.957], [4.868, 1.346, 7.778], [2.967, 9.121, 2.915], [10.684, 7.681, 2.853], [7.088, 2.041, 0.406], [8.368, 6.245, 7.341], [6.182, 10.735, 2.063], [5.023, 6.88, 8.346], [7.682, 8.117, 4.249], [1.009, 9.073, 0.113]]}}, "structure_relaxed_by_dft": {"cubic_cell_side_angstrom": 11.253, "positions_angstrom": {"Al": [[6.237, 1.545, 4.88], [7.362, 10.373, 6.995], [0.861, 7.861, 5.458], [1.398, 1.737, 7.645], [4.71, 3.813, 9.91], [2.174, 5.457, 8.167], [10.189, 8.429, 9.04], [2.029, 3.35, 10.289]], "La": [[6.369, 4.986, 4.812], [10.377, 0.774, 10.126], [1.069, 1.272, 3.546], [2.994, 0.496, 0.119], [4.488, 3.582, 2.116], [2.734, 9.326, 8.07], [8.965, 11.021, 4.11], [8.633, 2.718, 7.589]], "O": [[0.505, 10.906, 0.241], [4.925, 6.211, 6.452], [6.29, 0.53, 6.655], [0.711, 3.909, 3.741], [2.102, 4.784, 6.484], [4.565, 9.699, 1.967], [5.201, 8.263, 9.658], [9.99, 1.766, 3.138], [0.822, 4.418, 11.113], [1.584, 0.015, 7.271], [9.407, 5.502, 0.166], [5.944, 0.198, 3.79], [5.569, 2.605, 8.852], [7.342, 9.386, 5.535], [5.956, 3.553, 0.01], [6.775, 10.054, 0.251], [5.915, 7.381, 4.266], [8.167, 3.403, 1.292], [8.016, 1.823, 4.988], [11.083, 11.098, 4.983], [0.493, 5.342, 8.649], [2.206, 10.822, 2.346], [1.452, 1.878, 9.511], [2.496, 9.704, 10.386], [0.418, 8.997, 6.692], [3.177, 2.178, 7.318], [5.323, 5.351, 9.302], [7.053, 7.201, 8.165], [7.451, 4.506, 6.791], [3.501, 7.356, 3.52], [10.15, 3.057, 9.765], [7.96, 1.508, 10.128], [8.165, 6.66, 5.455], [2.74, 5.082, 1.879], [0.038, 6.333, 5.133], [0.332, 7.939, 10.012], [8.859, 8.449, 10.142], [3.092, 6.898, 8.533], [10.161, 4.008, 6.414], [0.969, 8.443, 3.766], [3.253, 2.1, 3.975], [3.552, 2.9, 11.08], [9.628, 8.616, 4.223], [2.999, 4.245, 9.13], [11.216, 5.978, 2.195], [5.127, 2.547, 5.903], [7.452, 9.474, 2.82], [6.316, 5.241, 2.244], [8.743, 4.43, 3.806], [10.814, 1.405, 7.681], [5.38, 1.051, 0.96], [7.158, 9.954, 8.645], [10.639, 8.762, 1.43], [9.802, 7.345, 7.73], [8.914, 4.995, 8.749], [1.491, 2.543, 1.549], [4.694, 8.664, 6.992], [7.012, 7.065, 0.163], [2.061, 8.173, 1.366], [8.597, 6.97, 2.602], [4.131, 0.093, 8.843], [3.537, 9.558, 4.703], [1.29, 2.555, 5.864], [8.989, 11.005, 6.651], [7.748, 0.908, 1.878], [4.011, 4.545, 4.45], [2.436, 7.45, 6.061], [10.531, 10.136, 8.734], [6.355, 2.827, 3.508]], "Ta": [[10.952, 10.788, 6.868], [4.153, 7.719, 5.322], [8.393, 2.798, 3.177], [7.016, 8.802, 10.153], [3.287, 3.176, 5.473], [7.79, 5.845, 1.255], [1.093, 4.422, 1.846], [0.402, 4.511, 5.525], [10.414, 4.849, 9.929], [4.86, 1.35, 7.745], [2.955, 9.101, 2.916], [10.652, 7.657, 2.863], [7.057, 2.047, 0.374], [8.361, 6.21, 7.33], [6.161, 10.719, 2.049], [5.027, 6.885, 8.331], [7.655, 8.089, 4.222], [0.994, 9.044, 0.122]]}}, "run_times": ["melt and quench on the learned potential PET-MAD-S 1.6 (with VASP's single points, to correct its pressure), 6 runs (97 to 103 atoms): 9,987 to 12,573 s each on 4 vCPUs (AMD EPYC).", "r²SCAN+rVV10 relaxation in VASP, 6 runs (97 to 103 atoms): 736 to 4,932 s each on 16 vCPUs (AMD EPYC).", "r²SCAN response to a field in VASP, 4 runs (97 to 103 atoms): 1,319 to 4,199 s each on 16 vCPUs (AMD EPYC, Intel Xeon).", "r²SCAN response to a field in VASP (again, by damped steps, as the Born charges had missed their sum rule) (97 atoms): 3,739 s on 16 vCPUs (AMD EPYC).", "r²SCAN+rVV10 force constants in VASP, 4 runs (97 to 103 atoms): 687 to 976 s each on 16 vCPUs (AMD EPYC, Intel Xeon).", "r²SCAN+rVV10 elastic constants in VASP, 6 runs (97 to 103 atoms): 1,034 to 3,393 s each on 16 vCPUs (AMD EPYC, Intel Xeon).", "HSE06 levels in VASP, 4 runs (97 to 103 atoms): 215 to 489 s each on 16 vCPUs (AMD EPYC, Intel Xeon).", "r²SCAN optical spectrum in VASP, 4 runs (97 to 103 atoms): 579 to 1,358 s each on 16 vCPUs (AMD EPYC, Intel Xeon)."]}